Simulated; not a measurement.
{"material": "amorphous Si₈₁Sr₁₉ oxynitride with 38% N", "family": "silicate glasses and oxynitrides", "design": {"base": "Si", "second": "Sr", "second_percent": 19, "third": null, "third_percent": 0, "fourth": null, "fourth_percent": 0, "nitrogen": 38}, "nominal_atomic_percent": {"N": 22.93, "O": 37.41, "Si": 32.13, "Sr": 7.54}, "method": "One cell of this glass, which learned potentials quenched from the melt and DFT then relaxed. One cell's values scatter about the glass's. Springs kept the hot anions from pairing. So fast a quench leaves more disorder than a real glass has, and the composition may really crystallise or unmix. VASP then calculated the cells in r²SCAN+rVV10 at one k-point, without spin. A cell counts as relaxed if no force is over 0.15 eV/Å. A learned potential proposes how the ions follow a strain or a field, and directions in which it slides are pinned. That can leave one cell's modulus a fifth too high. The moduli are Voigt's averages, an upper bound. Neighbours are counted within 1.32 times the cation's usual distance to its three nearest anions, and their means are over the cations. The mean bond length averages each kind of bond's median. The formation energy is from the elements' crystals and molecules, whose runs had their own cutoff and k-meshes, with no correction. The electrons' responses are plain r²SCAN's. The spectrum is of independent electrons on a finer mesh, with the empty bands raised by HSE06's shift. Tauc's line is fitted where α is 30,000 to 200,000 per cm, and no gap is given where it ends well below the cells' lowest transitions. The index is at 633 nm, from ε∞ in a finite field, with that spectrum's dispersion.", "check_against_measurements": {"summary": "Against measurements on dense films and bulk glasses of oxides and oxynitrides, this method's mean error, and its root-mean-square error in a change, were: density 1% low and 5% (45 cases); Young's modulus 18% low and 21% (29 cases); index 1% high and 3% (34 cases); dielectric constant κ 3% low and 37% (76 cases); Tauc gap 13% low and 23% (31 cases, and 1 with no value). Over amorphous materials of all sorts, they were 1% high and 2% for 50 bond lengths, and 1% high and 13% for 53 coordination numbers. No formation energy or thermal conductivity was compared.", "properties": {"density": {"bar": "met", "least_change_taken_as_resolved": "12%"}, "Young's modulus": {"bar": "missed, with an error in a change of 21% (23% among films), against a bar of 11% and 64% for predicting no change", "least_change_taken_as_resolved": "26%"}, "refractive index": {"bar": "missed, with an error in a change of 4.1% among films, against a bar of 3.5% and 19% for predicting no change", "least_change_taken_as_resolved": "7%"}, "dielectric constant κ": {"bar": "missed, with an error in a change of 37% (45% among films), against a bar of 15% and 90% for predicting no change", "least_change_taken_as_resolved": "45%"}, "Tauc gap": {"bar": "missed, with an error in a change of 23%, against a bar of 9% and 39% for predicting no change", "least_change_taken_as_resolved": "26%"}, "mean bond length": {"bar": "missed, with an error in a change of 2.7% among films, against a bar of 2% and 22% for predicting no change", "least_change_taken_as_resolved": "4%"}, "mean coordination number": {"bar": "missed, with an error in a change of 13% (15% among films), against a bar of 10% and 69% for predicting no change", "least_change_taken_as_resolved": "17%"}}}, "atoms_in_the_cell": {"N": 22, "O": 36, "Si": 31, "Sr": 7}, "density_g_per_cm3": 3.159, "youngs_modulus_gpa": 135.421, "mean_coordination": 4.632, "mean_bond_length_angstrom": 1.986, "formation_energy_ev_per_atom": -2.299, "static_dielectric_constant": 7.988, "refractive_index": 1.746, "tauc_gap_ev": 5.281, "bulk_modulus_gpa": 83.107, "shear_modulus_gpa": 55.12, "electronic_dielectric_constant": 2.986, "hse06_gap_between_levels_at_gamma_ev": 4.449, "failures": [], "structure_from_the_learned_potential": {"cubic_cell_side_angstrom": 10.775, "positions_angstrom": {"N": [[7.456, 1.664, 2.815], [1.14, 10.379, 8.605], [3.983, 5.868, 0.828], [1.452, 0.002, 1.942], [9.469, 3.781, 9.331], [1.181, 2.7, 8.172], [7.303, 3.561, 0.442], [1.084, 3.155, 5.21], [5.431, 6.274, 8.22], [6.707, 3.905, 8.193], [9.52, 2.802, 6.795], [4.427, 7.751, 6.067], [4.866, 2.535, 4.928], [9.063, 5.216, 2.009], [3.325, 4.054, 3.8], [4.735, 10.416, 5.122], [4.815, 2.11, 9.292], [9.571, 6.663, 4.528], [5.359, 8.331, 0.761], [1.508, 5.676, 10.477], [4.584, 7.028, 3.323], [5.39, 5.153, 5.64]], "O": [[8.574, 0.221, 6.727], [7.823, 5.698, 10.237], [9.764, 1.131, 1.541], [9.287, 9.219, 8.584], [10.551, 9.696, 0.088], [7.753, 5.847, 6.599], [8.76, 10.029, 3.097], [4.479, 8.566, 8.841], [3.677, 1.296, 2.974], [3.271, 1.359, 6.722], [9.889, 1.024, 8.834], [3.105, 3.829, 6.656], [8.317, 8.339, 6.354], [5.805, 1.125, 0.837], [2.343, 6.232, 4.697], [7.545, 1.587, 8.734], [5.95, 1.493, 6.856], [2.685, 8.736, 4.106], [2.671, 8.147, 10.709], [0.97, 0.962, 6.284], [0.786, 1.469, 10.577], [9.397, 3.963, 4.453], [1.953, 7.136, 2.181], [1.525, 2.709, 2.463], [2.478, 9.364, 6.531], [6.563, 6.091, 1.765], [6.821, 7.255, 4.602], [0.586, 4.925, 3.173], [0.445, 5.286, 7.907], [0.452, 7.723, 8.92], [3.984, 10.453, 10.478], [5.459, 3.267, 2.303], [2.676, 6.656, 8.081], [10.703, 9.377, 6.348], [3.21, 1.945, 0.62], [9.718, 1.442, 4.288]], "Si": [[4.124, 8.851, 10.47], [1.237, 10.295, 6.896], [5.282, 6.77, 4.886], [6.105, 2.242, 8.307], [2.529, 6.646, 0.667], [6.296, 5.286, 7.209], [8.189, 6.969, 5.437], [1.655, 3.816, 3.72], [0.701, 1.255, 8.977], [5.117, 6.816, 1.607], [2.399, 1.369, 1.961], [0.244, 0.338, 0.867], [8.833, 1.495, 7.75], [1.286, 6.307, 8.978], [4.47, 1.209, 10.619], [4.653, 1.112, 5.889], [4.083, 4.053, 5.38], [8.909, 0.85, 2.941], [10.213, 2.71, 5.186], [6.642, 2.382, 1.531], [4.341, 2.739, 3.329], [2.885, 7.17, 3.547], [10.505, 3.744, 8.059], [9.757, 5.291, 3.507], [7.857, 4.096, 9.607], [3.67, 9.182, 5.405], [0.032, 9.247, 9.309], [9.18, 9.525, 6.961], [2.002, 2.435, 6.594], [4.213, 7.325, 7.765], [7.699, 5.173, 1.096]], "Sr": [[3.858, 4.386, 9.586], [0.801, 6.959, 6.134], [7.25, 2.988, 4.979], [0.017, 3.851, 0.748], [0.089, 8.8, 2.962], [6.983, 7.844, 9.472], [6.133, 10.003, 2.83]]}}, "structure_relaxed_by_dft": {"cubic_cell_side_angstrom": 10.757, "positions_angstrom": {"N": [[7.438, 1.687, 2.821], [1.142, 10.371, 8.576], [3.969, 5.864, 0.813], [1.446, 10.748, 1.959], [9.458, 3.771, 9.321], [1.186, 2.696, 8.158], [7.298, 3.562, 0.439], [1.085, 3.179, 5.216], [5.432, 6.259, 8.22], [6.711, 3.884, 8.173], [9.503, 2.796, 6.786], [4.415, 7.719, 6.054], [4.882, 2.521, 4.911], [9.05, 5.242, 1.996], [3.333, 4.039, 3.794], [4.74, 10.384, 5.11], [4.792, 2.11, 9.272], [9.58, 6.665, 4.527], [5.324, 8.329, 0.762], [1.48, 5.649, 10.461], [4.568, 7.006, 3.32], [5.4, 5.136, 5.633]], "O": [[8.555, 0.229, 6.708], [7.807, 5.7, 10.206], [9.737, 1.115, 1.539], [9.283, 9.209, 8.561], [10.54, 9.667, 0.087], [7.763, 5.824, 6.584], [8.719, 10.01, 3.109], [4.454, 8.557, 8.819], [3.686, 1.275, 2.973], [3.269, 1.349, 6.694], [9.871, 1.027, 8.828], [3.123, 3.816, 6.653], [8.295, 8.328, 6.341], [5.803, 1.115, 0.816], [2.301, 6.189, 4.67], [7.524, 1.554, 8.743], [5.943, 1.48, 6.852], [2.669, 8.706, 4.109], [2.639, 8.129, 10.681], [0.975, 0.967, 6.238], [0.786, 1.465, 10.571], [9.386, 3.964, 4.433], [1.938, 7.124, 2.171], [1.526, 2.695, 2.482], [2.471, 9.338, 6.518], [6.544, 6.094, 1.755], [6.82, 7.223, 4.584], [0.582, 4.908, 3.136], [0.441, 5.274, 7.87], [0.464, 7.711, 8.877], [3.936, 10.445, 10.461], [5.438, 3.262, 2.272], [2.68, 6.624, 8.065], [10.685, 9.369, 6.316], [3.202, 1.952, 0.635], [9.701, 1.445, 4.279]], "Si": [[4.092, 8.843, 10.446], [1.238, 10.287, 6.869], [5.28, 6.747, 4.875], [6.096, 2.226, 8.302], [2.503, 6.625, 0.659], [6.301, 5.279, 7.205], [8.189, 6.957, 5.428], [1.662, 3.83, 3.72], [0.703, 1.257, 8.969], [5.093, 6.813, 1.601], [2.392, 1.355, 1.974], [0.247, 0.323, 0.877], [8.811, 1.496, 7.745], [1.28, 6.282, 8.959], [4.448, 1.21, 10.598], [4.658, 1.102, 5.87], [4.092, 4.038, 5.372], [8.88, 0.852, 2.944], [10.203, 2.708, 5.18], [6.631, 2.378, 1.519], [4.34, 2.728, 3.316], [2.867, 7.143, 3.539], [10.484, 3.737, 8.041], [9.751, 5.298, 3.495], [7.852, 4.092, 9.587], [3.669, 9.157, 5.4], [0.048, 9.232, 9.288], [9.163, 9.514, 6.94], [2.001, 2.434, 6.582], [4.212, 7.304, 7.751], [7.683, 5.182, 1.085]], "Sr": [[3.853, 4.383, 9.559], [0.819, 6.968, 6.135], [7.249, 3.02, 5.004], [10.752, 3.812, 0.773], [0.085, 8.793, 3.022], [6.964, 7.866, 9.485], [6.085, 9.999, 2.821]]}}, "run_times": ["melt and quench on the learned potential PET-MAD-S 1.6 (with VASP's single points, to correct its pressure), 6 runs (96 to 103 atoms): 5,232 to 6,734 s each on 4 vCPUs (AMD EPYC).", "r²SCAN+rVV10 relaxation in VASP, 6 runs (96 to 103 atoms): 212 to 810 s each on 16 vCPUs (AMD EPYC, Intel Xeon).", "r²SCAN response to a field in VASP, 4 runs (96 to 103 atoms): 623 to 1,407 s each on 16 vCPUs (AMD EPYC, Intel Xeon).", "r²SCAN+rVV10 force constants in VASP, 4 runs (96 to 103 atoms): 411 to 748 s each on 16 vCPUs (AMD EPYC, Intel Xeon).", "r²SCAN+rVV10 elastic constants in VASP, 6 runs (96 to 103 atoms): 623 to 854 s each on 16 vCPUs (AMD EPYC, Intel Xeon).", "HSE06 levels in VASP, 4 runs (96 to 103 atoms): 90 to 281 s each on 16 vCPUs (AMD EPYC, Intel Xeon).", "r²SCAN optical spectrum in VASP, 4 runs (96 to 103 atoms): 394 to 652 s each on 16 vCPUs (AMD EPYC, Intel Xeon)."]}